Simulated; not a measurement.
{"property": "adsorption energy", "adsorbate": "HO2", "adsorbate_name": "hydroperoxyl radical", "adsorbate_formula": "HO2", "surface": "bare Cu(111)", "series": ["Adsorption of HO2 on the metals, nitrides and oxides that meet in selective deposition, changing the surface"], "definition": "The energy of the slab with one adsorbate, less those of the relaxed clean slab and the free adsorbate, so that a negative one means binding. It has no zero-point, thermal or spin–orbit term.", "method": "Plane-wave PAW DFT, with a dipole correction and Gaussian smearing of 0.2 eV, extrapolated to none. r²SCAN+rVV10 relaxed the slabs at a cutoff of 570 eV with a shifted 2×2 mesh, and their energies are single points with a shifted 4×4 mesh. rev-vdW-DF2, vdW-DF2 and RPBE each relaxed the lowest structure and its references again, with no search of its own (so a looser form may be lower in it) and with the slab scaled to its own lattice, at 510 eV (570 for vdW-DF2). The free adsorbate is in a box, at Γ with 0.01 eV of smearing. The DFT code's cutoffs are the middle of a smooth edge, and its single points have its search for lower electronic states. The slab's runs have no spin, and that with the adsorbate was tested for a magnetic state.", "slab": "The slab was cut from the bulk crystal, with 4 atomic layers. The lowest 2 are held at the bulk's places. Its cell has 64 Cu, and one adsorbate on one side, which is 1.14 per nm².", "search": "The learned potential PET-MAD with D3 and another learned potential proposed poses from 208 starts and 24 further moves. DFT took a few steps in 11 trials, and went on to relax 4. The search was for the whole molecule, and didn't look for its reactions, whose products may lie much lower. Starts were put in contact, so a barrier may lie between the gas and a structure here.", "known_errors": "Against 21 measured energies of atoms, CH₃, CO and NO on late transition metals, most at a higher coverage than ours, r²SCAN+rVV10 failed our check. It missed them by 0.55 eV on average (23% of their mean), always binding too strongly, and changes between like cases by 0.14 eV (38%). The other methods' errors in the energies were 20% in rev-vdW-DF2, 8% in vdW-DF2 and 8% in RPBE. For CO and NO alone r²SCAN+rVV10's error was 51%, and it put CO on another site on 4 of 5 metals where it is measured on top. Against the RPA on its own structures, on Cu, Ru, Mo and TiN, r²SCAN+rVV10 bound molecules more strongly by 0.42 eV on average (44%, in 38 cases), and atoms and radicals by 0.45 eV (12%, in 17). rev-vdW-DF2 did so by 21% and 13%. In 70 random cases, two searches that were at least as thorough as this one differed by over 0.05 eV in five (by up to 1.2 eV, or about 50%), and in a sixth only one of them found a minimum with the molecule whole. So a lower structure is missed in a few per cent or more. In 25 cases, 1.3 to 2 times the area moved the energy by 0.02 eV on average (1%), and 0.19 at most. On ten metallic faces two more held layers moved CO's and O's energies by 0.06 eV on average (2%), and by 0.13 at most.", "adsorption_energy_eV": {"r²SCAN+rVV10": -1.93, "rev-vdW-DF2": -1.76, "vdW-DF2": null, "RPBE": -1.14}, "why_null": {"vdW-DF2": "It didn't keep this form in that functional. It is split into OH (bonded to the surface's Cu) and O (bonded to the surface's Cu). Within the adsorbate 1 O–O bond opened."}, "agreement": "The 3 functionals agree on the sign. They span 0.79 eV, or 41% of r²SCAN+rVV10's value.", "lower_product_from_another_start": {"about": "So in r²SCAN+rVV10 the whole adsorbate is at best metastable. The barrier to this wasn't calculated and may be high, and other products may lie lower.", "binding": "It is split into OH (bonded to the surface's Cu) and O (bonded to the surface's Cu). Within the adsorbate 1 O–O bond opened.", "energy_from_the_same_zero_eV": {"r²SCAN+rVV10": -4.71, "rev-vdW-DF2": -4.27, "vdW-DF2": -4.23, "RPBE": -3.52}}, "in_r²SCAN+rVV10": {"geometry": {"about": "A bond here is a distance within 0.4 Å of the sum of two covalent radii, or 0.3 Å with H.", "binding": "1 of its O is bonded to 2 Cu of the surface; 1 of its O is bonded to 1 Cu of the surface.", "bonds_to_the_surface": {"adsorbate O (which had bonds to 1 O) to surface Cu": {"ang": [1.98, 1.99], "bond_index_ICOBI": [0.2, 0.2]}, "adsorbate O (which had bonds to 1 H and 1 O) to surface Cu": {"ang": [2.09], "bond_index_ICOBI": [0.13]}}, "height_of_its_lowest_O_over_the_outermost_Cu_ang": 1.55, "its_most_changed_bonds_free_and_adsorbed_ang": {"O–O": [[1.326, 1.525]], "O–H": [[0.976, 0.97]]}, "angles_free_and_adsorbed_deg": {"at its bonded O": [[105.1], [100.4]]}, "largest_move_in_the_slab_but_for_H_ang": {"Cu": 0.11}, "shortest_distance_to_its_periodic_images_ang": 8.43}, "parts_of_the_energy_eV": {"straining_the_slab": 0.12, "straining_the_adsorbate": 0.55, "joining_the_two_in_those_shapes": -2.6}, "rVV10's_term_within_the_whole_eV": -0.2, "bader_charges_e": {"net_on_the_adsorbate's_atoms": -0.66, "at_its_closest_bonds_before_and_after": {"adsorbate O (which had bonds to 1 O)": [-0.14, -0.58], "adsorbate O (which had bonds to 1 H and 1 O)": [-0.43, -0.67], "surface Cu": [-0.03, 0.2]}}, "dipole_of_the_free_adsorbate_debye": 2.19, "work_function_clean_and_covered_eV": [4.93, 4.7], "d_band_centre_of_the_clean_site_from_the_fermi_level_eV": {"Cu": -2.61}, "moments_muB": {"free_adsorbate": 1.0, "clean_slab": 0.0, "slab_with_the_adsorbate": 0.0, "of_which_on_the_adsorbate_by_hirshfeld": 0.0}, "vibrations": {"about": "Harmonic and unscaled. The slab is fixed but for atoms bonded to the adsorbate (unless 6.5 or more times as heavy as their partner), so some modes are partly the slab's. The zero-point change is with all of it fixed. The adsorbed list has only modes with over 12% of their kinetic energy on the adsorbate. Modes against the surface are rough, and those under 100 cm⁻¹ aren't listed.", "free_per_cm": [3571, 1443, 1155], "adsorbed_per_cm": [3690, 1202, 622, 481, 377, 314, 281, 200, 192, 131, 115, 106], "change_of_zero_point_energy_on_adsorption_eV": 0.06}, "other_relaxed_structures": [{"binding": "1 of its O is bonded to 3 Cu of the surface, in a hollow with no atom of the next layer beneath it.", "closest_bonds": ["adsorbate O (which had bonds to 1 O) to surface Cu, 1.98 Å", "adsorbate O (which had bonds to 1 O) to surface Cu, 1.99 Å"], "energy_from_the_same_zero_eV": -1.84}, {"binding": "1 of its O is bonded to 3 Cu of the surface, in a hollow with an atom of the next layer beneath it.", "closest_bonds": ["adsorbate O (which had bonds to 1 O) to surface Cu, 1.99 Å", "adsorbate O (which had bonds to 1 O) to surface Cu, 1.99 Å"], "energy_from_the_same_zero_eV": -1.77}], "structure": {"about": "In Å, from the slab's nearest atom, with z along the outward normal.", "cell_ang": [[10.07, 0.0, 0.0], [-5.035, 8.721, 0.0], [0.0, 0.0, 23.0]], "adsorbate": ["O -2.00 -0.27 1.95", "O -0.78 -1.05 1.49", "H -2.47 -0.96 2.44"], "nearest_atoms_of_the_slab": ["Cu 0.00 0.00 0.00", "Cu -1.30 -2.25 -0.01", "Cu -2.67 0.03 -0.01", "Cu 1.26 -2.23 -0.10", "Cu -3.86 -2.21 -0.09", "Cu -1.31 2.19 -0.09", "Cu -0.05 -1.47 -2.08", "Cu -3.86 2.19 -0.08", "Cu -5.13 -0.01 -0.08", "Cu 2.48 -0.02 -0.07", "Cu -0.05 -4.39 -0.07"]}}, "as_the_other_functionals_relaxed_it": {"rev-vdW-DF2": {"lattice_longer_by_percent": 1.3, "bond_from_its_O_to_Cu_ang": 1.98}, "RPBE": {"lattice_longer_by_percent": 3.2, "bond_from_its_O_to_Cu_ang": 2.03}}, "orbital_levels_from_the_vacuum_eV": {"about": "An empty level within 1.2 eV of the vacuum is left out.", "r²SCAN+rVV10": {"free_adsorbate": {"highest_filled": -6.62, "lowest_empty": -4.18}}}, "runs_below": "They are those on the slab with its adsorbate, and any that ran out of memory. The references' had like inputs, and are left out with their warnings. The first steps were stopped after six on purpose, which the DFT code can call a failure.", "run_times": ["relaxations with a learned potential, and not DFT (67 atoms): 17 s on one shared H100.", "search for poses with the learned potential PET-MAD-S 1.6.0 and D3 (67 atoms): 803 s on 16 vCPUs (AMD EPYC).", "r²SCAN+rVV10 first steps from several poses in the DFT code, 4 runs (67 atoms): 137 to 886 s each on 8 vCPUs (AMD EPYC).", "r²SCAN+rVV10 relaxation (67 atoms): 158 s on 8 vCPUs (AMD EPYC).", "r²SCAN+rVV10 forces at displaced structures, for vibrations, in the DFT code (67 atoms): 2,162 s on 8 vCPUs (AMD EPYC).", "r²SCAN+rVV10 single point (67 atoms): 1,561 s on 16 vCPUs (Intel Xeon).", "r²SCAN+rVV10 single point, 3 runs (67 atoms): 393 to 499 s each on 8 vCPUs (AMD EPYC).", "rev-vdW-DF2 relaxation, 2 runs (67 atoms): 142 to 146 s each on 8 vCPUs (AMD EPYC).", "rev-vdW-DF2 single point, 2 runs (67 atoms): 123 to 130 s each on 8 vCPUs (AMD EPYC).", "vdW-DF2 relaxation, 2 runs (67 atoms): 149 to 431 s each on 8 vCPUs (AMD EPYC).", "vdW-DF2 single point, 2 runs (67 atoms): 85 to 91 s each on 16 vCPUs (AMD EPYC).", "RPBE relaxation, 2 runs (67 atoms): 93 to 107 s each on 8 vCPUs (AMD EPYC).", "RPBE single point, 2 runs (67 atoms): 67 to 78 s each on 16 vCPUs (AMD EPYC)."]}